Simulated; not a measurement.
{"formula": "Mg3Fe2O5", "space_group": "P-1", "property": "phonon spectrum", "method": {"name": "harmonic phonons by finite displacements in r²SCAN+U", "program": "Our DFT code for the forces and phonopy 4.13 for the interpolation, with our own scripts for the force constants and sums", "known_error": "In our tests of r²SCAN, 11 of 136 crystals with a measured structure had an imaginary mode, and in 7 crystals whose lowest mode was at 20i to 73i cm⁻¹, VASP's lay within 9 cm⁻¹ of it."}, "notes": ["The force constants are from frozen waves at 8 distinct wavevectors, on a superlattice that is at least 8 Å across.", "The LO–TO splitting is from Born charges and ε∞ found by perturbation theory in our DFT code with PBEsol+U, on the crystal as relaxed in PBEsol+U, with a U of 3.5 eV on Fe, so the longitudinal modes and the highest frequency are less sure than the rest.", "The optical frequencies at Γ are without the shift of the longitudinal modes.", "The zone's boundary is listed only where a wave doubles the cell.", "The dispersion's lines are in the reciprocal axes of the conventional cell, and run from Γ up to the wave that doubles the primitive cell. A point with * is interpolated, which is least sure for the lowest branches, and can make a real mode imaginary. At ζ = 0 the longitudinal modes have their shift for that direction. On a superlattice under 10 Å across, a low mode with * can be off by half or more, as one was in our test of HfVGe.", "A negative frequency is an imaginary one.", "Wavevectors q are in the reciprocal axes of the conventional cell.", "The remaining notes are on the crystal's structure and ground state.", "The crystal's structure is within 0.1 Å of space group C2/m.", "In our tests on oxides, the gap in r²SCAN with a U missed measured ones by 0.5 eV on average, and was about as often too wide as too narrow.", "r²SCAN+U can choose the wrong magnetic order, or give one to a crystal that really has none."], "caution": "Some of these results are doubtful; see the notes after them.", "values": {"has_imaginary_modes": null, "most_imaginary_frequency_cm-1": null, "most_imaginary_at": null, "highest_frequency_cm-1": null, "optical_frequencies_at_gamma_cm-1": null, "highest_longitudinal_frequency_at_gamma_cm-1": null, "frequencies_at_zone_boundary_cm-1": null, "dispersion_cm-1": null, "density_of_states": null, "mean_frequency_cm-1": null, "zero_point_energy_meV_per_atom": null, "vibrational_entropy_J_per_K_mol_atoms": null, "isochoric_heat_capacity_J_per_K_mol_atoms": null}, "structure": {"cell": {"a": 4.204, "b": 5.233, "c": 5.254, "alpha": 80.08, "beta": 65.77, "gamma": 66.64}, "sites": [["Mg", "1a", 0, 0, 0], ["Mg", "2i", 0.2025, 0.3952, 0.1967], ["Fe", "2i", 0.4016, 0.7956, 0.4025], ["O", "1d", 0.5, 0, 0], ["O", "2i", 0.0914, 0.2129, 0.6031], ["O", "2i", 0.2897, 0.6112, 0.8141]], "relaxed_in": "r²SCAN+U (U = 2.5 eV on Fe)", "starting_structure": "a calculated one from the Materials Project"}, "ground_state": {"method": "r²SCAN+U", "program": "our DFT code", "energy_above_hull_meV_per_atom": 16, "magnetic_order": "antiferromagnetic"}, "notes_on_the_results": {"notes": ["There are imaginary modes at 5 of the 8 wavevectors that were calculated. The lowest calculated mode is 869i cm⁻¹ at q = (1/2, 1/2, 1/2). It has 97% of its kinetic energy on O. O moves furthest. So the crystal, as calculated, would distort at 0 K. But the noise in the force constants is put at 0.28 eV/Å², far above the usual. With a Hubbard U that can mean that the slightest shifts rearrange the electrons, so that the forces aren't proportional to them. The size of that frequency then means little.", "The sums over the modes don't count as values, since they need every mode to be real. With every imaginary mode, which is 3.3% of all, taken as a real one of the same size, the sums over the zone give a mean frequency of 351 cm⁻¹, a zero-point energy of 65.3 meV per atom, and at 298 K an entropy of 17.0 and a heat capacity of 19.5 J/(K·mol of atoms).", "With a Hubbard U, so large an imaginary mode, beside unusually noisy force constants, probably means that the electrons' calculated state is itself unstable, or nearly so, to an order of charges or orbitals that its cell or symmetry leaves out. It then doesn't show that the real crystal distorts. So none of its frequencies counts as a value.", "The forces are those of its calculated antiferromagnetic order at 0 K.", "The remaining notes are on the crystal's structure and ground state.", "Learned potentials relaxed some other structures of this formula and put them higher, and DFT didn't calculate them, so one may still be lower.", "The lowest calculated mixture of competing phases rests on the fitted energy of Fe, with which that metal's compounds are usually off by 0.1 eV for each of its atoms, and seldom by over 0.3. Alloys and other metal-rich compounds of Fe are left out in r²SCAN+U, and one of them might lower the mixture."]}, "run_times": {"this_property": ["Our DFT code, r²SCAN+U single point, 154 runs (spin-polarised): from 18 s (20 atoms, 128 k-points) to 5.0 min (40 atoms, 64 k-points) on 16 vCPUs, summing to 5.4 h.", "Our DFT code, PBEsol+U single point, 4 runs (20 atoms, spin-polarised): from 16 s (36 k-points, light settings) to 22 s (60 k-points) on 4 vCPUs (Intel Xeon), summing to 78 s.", "Our DFT code, PBEsol+U single point (20 atoms, 216 k-points, spin-polarised): 15 s on 16 vCPUs (AMD EPYC).", "Our DFT code, PBEsol+U search for the lowest filling of the orbitals, 2 runs (20 atoms, 18 k-points, spin-polarised, light settings): 14 s to 1.8 min each on 4 vCPUs (Intel Xeon).", "Our DFT code, PBEsol+U relaxation (20 atoms, 60 k-points, spin-polarised, 6 steps): 18 s on 16 vCPUs (Intel Xeon).", "Our DFT code, PBEsol+U single point with band energies, 2 runs (20 atoms, 216 k-points, spin-polarised): 22 s (bands at 30 k-points) and 35 s (bands at 185 k-points) on 16 vCPUs (Intel Xeon).", "Our DFT code, PBEsol+U DFPT permittivity and Born charges with their ground state (20 atoms, 84 k-points, 128-point k-mesh for the field's response in a reduced basis, spin-polarised): 7.3 min on 16 vCPUs (Intel Xeon).", "phonopy, phonon spectrum and thermal properties from given force constants (10 atoms): 7 s on 4 vCPUs (AMD EPYC).", "phonopy, phonon density of states from given force constants (10 atoms): 4 s on 4 vCPUs (AMD EPYC).", "phonopy, phonon dispersion from given force constants (10 atoms): 2 s on 4 vCPUs (AMD EPYC).", "Together these used 90 vCPU-hours."]}}